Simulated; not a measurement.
{"formula": "Tl2Cu2SnS4", "space_group": "Ibam", "property": "each d shell's own U and V, and the gap and moments with them", "method": {"name": "linear response for U and V in r²SCAN, starting from the crystal as relaxed in r²SCAN", "program": "dft", "settings": {"element": "Cu"}, "run_in": "r²SCAN+U+V", "as_run": ["Linear response in the DFT code, in r²SCAN, gives this crystal no U. Cu has a full d shell, with every orbital at least 97% filled, and a full shell barely responds to a shift of its levels, so that a U from it would mean nothing."], "in_general": "U, the repulsion within a d shell, and V, that with the ligands' p shells, come from their occupations' response to shifted levels, self-consistently in r²SCAN, on the ground state's structure and magnetic order. A U belongs to its functional and orbitals, here the 2+ ions'. Gaps missed measured ones by 0.4 eV on average in chlorides, bromides and chalcogenides, and 1 in oxides. MnF₂'s is over 3 eV too narrow. The DFT code calculates the states, their responses and each U and V. Our own scripts take means, gaps and orbitals' shares from its outputs, and the middle of any V that it gives only as a range."}, "structure": {"cell": {"a": 5.29, "b": 11.503, "c": 13.614}, "sites": [["Tl", "8j", 0.2364, 0.3789, 0], ["Cu", "8g", 0, 0.2748, 0.25], ["Sn", "4a", 0, 0, 0.25], ["S", "16k", 0.2328, 0.1308, 0.1448]], "relaxed_in": "r²SCAN", "starting_structure": "a measured one from the Crystallography Open Database"}, "values": {"mean_U_by_linear_response_in_r²SCAN_in_eV": null, "mean_V_to_the_ligands_by_linear_response_in_r²SCAN_in_eV": null, "band_gap_by_r²SCAN+U+V_in_eV": null, "band_gap_by_r²SCAN+U_with_its_own_U_and_no_V_in_eV": null, "largest_moment_of_an_atom_by_r²SCAN+U+V_in_μB": null}, "notes_on_the_results": {"notes": ["Linear response in the DFT code, in r²SCAN, gives this crystal no U. Cu has a full d shell, with every orbital at least 97% filled, and a full shell barely responds to a shift of its levels, so that a U from it would mean nothing."]}, "run_times": {"this_calculation": ["r²SCAN+U+V ground state (18 atoms, 9 k-points): 5 s on 16 vCPUs (Intel Xeon)."]}}